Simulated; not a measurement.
{"title": "H₂O replacing CH₃ on (*O)₃Si(CH₃), on α-cristobalite SiO₂(101) with 4.9 single silanols per nm²", "sort": "exchange of an end group", "process": "chemical etching, by neutral molecules or atoms in a vacuum, with no ions, light or solvent", "equation": "(*O)₃Si(CH₃) + H₂O(g) → (*O)₃Si(OH) + CH₄(g)", "notation": "A star marks an atom that is bound to the rest of the solid, a dot a dangling bond, and (g) one molecule or atom in the gas.", "surface": "α-cristobalite SiO₂(101) with 4.9 single silanols per nm². On the reacting Si atom, CH₃ took the place of OH.", "molecules": ["H₂O, water"], "series": [{"series": "A molecule breaks one of a surface atom's bonds (the proton's relay: none; the surface: α-cristobalite SiO₂(101) with 4.9 single silanols per nm²; the site: 1; the bond: to CH₃; the atom's end groups: (CH₃); the atom's bonds to the solid: 3)", "what_changes": "the etchant", "here": "H₂O"}, {"series": "A molecule breaks one of a surface atom's bonds (the etchant: H₂O; the proton's relay: none; the surface: α-cristobalite SiO₂(101) with 4.9 single silanols per nm²; the site: 1; the atom's bonds to the solid: 3; the kind of bond: an end group's)", "what_changes": "the atom's end groups", "here": "(CH₃), bond to CH₃"}, {"series": "A molecule breaks one of a surface atom's bonds (the etchant: H₂O; the proton's relay: none; the atom's end groups: (CH₃); the atom's bonds to the solid: 3; the kind of bond: an end group's)", "what_changes": "the surface and its site", "here": "α-cristobalite SiO₂(101) with 4.9 single silanols per nm²; site 1; (*O)₃Si(CH₃); bond to CH₃"}], "method": {"slab": "The slab was cut from the bulk crystal, with two sheets of tetrahedra. Its lowest layers are held at the bulk's places, and their cut bonds are capped with H. Its top was annealed with the learned potential PET-MAD-S 1.6, and r²SCAN+rVV10 then chose among several forms. For this record DFT relaxed all but the 40 held atoms of the slab's 114 (Si₃₂CH₁₈O₆₃), in a periodic cell of 12.86 by 12.86 Å at 99° (1.63 nm²) that is 25 Å high. The cell's sides and the held atoms' places were set beforehand, with our DFT code, another plane-wave PAW code.", "dft": "Plane-wave PAW DFT in VASP 6.6.1, with a cutoff of 500 eV, the Γ point alone, Gaussian smearing of 0.01 eV and a dipole correction. Each gas is one molecule in a box, at the same cutoff. The PAW datasets are VASP's C_GW_new, H_GW, O_GW_new and Si, whose projectors are applied in real space on slabs. Structures were converged on r²SCAN+rVV10's own forces, to 0.03 eV/Å unless a doubt says otherwise, by our optimiser, in which a learned potential only chooses the next point. Each energy is then a single point from a fresh start, with its total moment held at a whole number. Where a closed shell on a slab had orbitals that polarise easily, or a narrow gap, a start with opposed moments was tried too, and a triplet if that won, if the gap was narrow or, in r²SCAN+rVV10, if one atom had filled and empty levels close together. A molecule with a small gap was tried at other total moments. Other methods began from r²SCAN+rVV10's moments, and on a slab kept an open shell's total. The lowest state is given, and that search can miss a lower one. The values in HSE06-D3(BJ), rev-vdW-DF2 and RPBE are such single points on r²SCAN+rVV10's structures, and not those methods' own minima or saddles. RPBE has no dispersion term, so can put a state that dispersion binds, as it does a large adsorbed molecule, far too high. Short launches in RPBE start each run, seed its spins, and print the charges of r²SCAN+rVV10's orbitals, which they then hold still. Their energies and forces, of which VASP can warn, aren't used. HSE06's exact exchange is on VASP's coarser grid (PRECFOCK = Fast), which by an estimate puts about 1% of such cases off by 0.02 to 0.05 eV, or over 10% of a small value.", "search": "Paths were searched with the potential PET-MAD (PET-MAD-S 1.6, learned from r²SCAN without spin), with D3(BJ) added. From 1 choice of reacting atoms it relaxed 191 poses with the bonds half made, tried to climb from 21 of them to saddles, and drove the bonds from 16 other starts, and found 37 paths, repeats included. 5 of the lowest paths were then tried in DFT. The record gives one that runs downhill from the gas if there is one, and otherwise the lowest, preferring those without side reactions. Each saddle has a negative curvature in DFT, and was followed down on both sides. A lower path, or another reaction altogether, may exist. Any barrier between the gas and the path's start wasn't searched for in DFT. Beside those counts, a second search from 31 new starts, with another learned potential, offered DFT two further paths. The lowest product was also sought by a second search, from new starts.", "clusters": "A value “on a cluster” is the slab's in HSE06-D3(BJ), plus the named method's less HSE06-D3(BJ)'s on CH8O4Si, which is cut from each structure around the reacting atoms, with H on its 3 cut bonds. A gas is its own cluster. Those runs are PySCF's, all-electron and scalar-relativistic (X2C), with density fitting and no counterpoise correction. The functionals are in x2c-TZVPPall with added diffuse functions, and the VV10 and rVV10 terms are evaluated on densities that were converged without them. CCSD(T) is on restricted Hartree–Fock orbitals in x2c-TZVPPall, with a frozen core, and without the empty natural orbitals that MP2 and HSE06 hardly fill. MP2 adds those orbitals and the step to x2c-QZVPPall with diffuse functions, without extrapolating. Whatever the cluster leaves out, such as most of a molecule's binding by dispersion, stays the hybrid's. As a test of the cut, the change from r²SCAN+rVV10 to HSE06-D3(BJ) in the barrier differs by 0.01 eV between cluster and slab, or 0% of that value. In six steps of deposition, ωB97M-V's values on a cluster lay a mean 0.07 eV (6%) from its values on the whole slab in our DFT code, mostly binding more, and 0.19 eV (25%) for one adsorption.", "zero_point_terms": "They are harmonic, from the vibrations of 11 atoms at and around the reacting bonds, with all the others held. DFT's are from central differences of 0.03 Å, which soften the turning of an X–H, so that a free H₂'s or HF's reads up to about 200i cm⁻¹. "}, "known_errors": ["Where 17 saddles from the same search were set against experiments, mostly for small molecules on silicon and metals, r²SCAN+rVV10's energy from the gas was off by 0.38 eV on average (70% of their mean size), and too low in 16. Against seven measured activation energies of eliminations from silanes, halodisilanes and germanes in the gas, r²SCAN+rVV10 with zero-point terms was off by 0.18 eV on average (8%), and missed our mark on the changes between like reactions (0.28 eV off, or about 100% of their mean size). On those molecules ωB97M-V (7%) and CCSD(T) (5%) met our marks. The highest step of one atom's removal didn't predict the measured activation energies of eight whole etches of Si and SiO₂, and missed our mark. Three of those, all by halogens or their atoms, had a stage for which no path to a stable product was found, and the other five were off by 0.8 eV on average (about 80%). These checks, and any counts of repeated searches, are from calculations in our DFT code, another code. The quickest 26 of 28 steps that were searched afresh in both codes had the same sort of outcome, though in one a search found only a part of the path. Their r²SCAN+rVV10 barriers and other energies differed by a mean 0.018 eV (under 2%), and by at most 0.05 eV but for two reaction energies (0.13 and 0.28 eV), whose searches probably found different products. The other 2 weren't compared.", "In a random 44 steps with a whole barrier, a harder search from another seed moved that by a mean 0.04 eV (3%), and lowered no highest saddle by over 0.05 eV, but in two it found only a barrier 0.3 or 0.5 eV (5 or 48%) higher. Of eight with a partial or stray path, it lowered one by 1.05 eV (75% of those barriers' mean). Of 11 with no barrier, it gave a saddle in one. ", "Energies are electronic ones, extrapolated to no smearing, with no zero-point, thermal or entropy terms and no spin–orbit coupling. They hold for this slab and coverage, and the slab's size wasn't varied for this case."], "reacting_bonds": {"mechanism_searched": "The reacting Si atom gains OH, and the C atom from which it parts gains H.", "site_and_mechanism": "directly", "bonds_to_form": ["Si81–O115", "C111–H116"], "bonds_to_break": ["O115–H116", "Si81–C111"]}, "outcome": "One saddle was found on the path.", "values": [{"quantity": "barrier", "definition": "The energy of the saddle less that of the adsorbed complex. The path itself starts 0.08 eV above the latter, and no barrier between those two was calculated.", "eV": {"r²SCAN+rVV10": 2.3, "CCSD(T) on a cluster": 2.62, "HSE06-D3(BJ)": 2.44, "rev-vdW-DF2": 2.23, "RPBE": 2.48, "ωB97M-V on a cluster": 2.49}, "agreement": "The slab's 3 methods with dispersion span 0.21 eV, or 9% of r²SCAN+rVV10's value.", "zero_point_term_to_add_eV": {"r²SCAN+rVV10": -0.12}}, {"quantity": "saddle's energy from the gas", "definition": "The energy of the saddle less that of the reactants apart. It's negative where the saddle lies below the gas's level.", "eV": {"r²SCAN+rVV10": 1.58, "CCSD(T) on a cluster": 1.91, "HSE06-D3(BJ)": 1.73, "rev-vdW-DF2": 1.57, "RPBE": 2.1, "ωB97M-V on a cluster": 1.79}, "agreement": "The slab's 3 methods with dispersion agree on the sign, and span 0.16 eV, or 10% of r²SCAN+rVV10's value. RPBE, without dispersion, has the same sign as r²SCAN+rVV10.", "zero_point_term_to_add_eV": {"r²SCAN+rVV10": -0.02}}, {"quantity": "reverse barrier", "definition": "The energy of the saddle less that of the path's end.", "eV": {"r²SCAN+rVV10": 2.94, "CCSD(T) on a cluster": 3.23, "HSE06-D3(BJ)": 2.97, "rev-vdW-DF2": 2.8, "RPBE": 3.07, "ωB97M-V on a cluster": 3.07}, "agreement": "The slab's 3 methods with dispersion span 0.17 eV, or 6% of r²SCAN+rVV10's value.", "zero_point_term_to_add_eV": {"r²SCAN+rVV10": -0.08}}, {"quantity": "adsorption energy", "definition": "The energy of the adsorbed complex less that of the reactants apart. It's negative where the gas binds, before it reacts. Only places near the reacting sites were searched.", "eV": {"r²SCAN+rVV10": -0.72, "CCSD(T) on a cluster": -0.7, "HSE06-D3(BJ)": -0.71, "rev-vdW-DF2": -0.66, "RPBE": -0.38, "ωB97M-V on a cluster": -0.71}, "agreement": "The slab's 3 methods with dispersion agree on the sign, and span 0.06 eV, or 8% of r²SCAN+rVV10's value. RPBE, without dispersion, has the same sign as r²SCAN+rVV10.", "zero_point_term_to_add_eV": {"r²SCAN+rVV10": 0.1}}, {"quantity": "reaction energy", "definition": "The energy of the products apart less that of the reactants apart. It's negative where the step releases energy. The surface after was relaxed from this path's end, and may not be in its lowest form.", "eV": {"r²SCAN+rVV10": -1.19, "CCSD(T) on a cluster": -1.15, "HSE06-D3(BJ)": -1.07, "rev-vdW-DF2": -1.08, "RPBE": -1.06, "ωB97M-V on a cluster": -1.12}, "agreement": "The slab's 3 methods with dispersion agree on the sign, and span 0.12 eV, or 10% of r²SCAN+rVV10's value. RPBE, without dispersion, has the same sign as r²SCAN+rVV10.", "zero_point_term_to_add_eV": {"r²SCAN+rVV10": 0.03}}, {"quantity": "reaction energy before anything leaves", "definition": "The energy of the path's end less that of the reactants apart.", "eV": {"r²SCAN+rVV10": -1.36, "CCSD(T) on a cluster": -1.32, "HSE06-D3(BJ)": -1.24, "rev-vdW-DF2": -1.23, "RPBE": -0.97, "ωB97M-V on a cluster": -1.29}, "agreement": "The slab's 3 methods with dispersion agree on the sign, and span 0.13 eV, or 10% of r²SCAN+rVV10's value. RPBE, without dispersion, has the same sign as r²SCAN+rVV10.", "zero_point_term_to_add_eV": {"r²SCAN+rVV10": 0.06}}, {"quantity": "desorption energy of what leaves", "definition": "The energy of the products apart less that of the path's end. It includes the surface's relaxation afterwards, and no barrier to it was searched for.", "eV": {"r²SCAN+rVV10": 0.17, "CCSD(T) on a cluster": 0.17, "HSE06-D3(BJ)": 0.17, "rev-vdW-DF2": 0.15, "RPBE": -0.09, "ωB97M-V on a cluster": 0.17}, "agreement": "The slab's 3 methods with dispersion agree on the sign, and span 0.02 eV, or 12% of r²SCAN+rVV10's value. RPBE, without dispersion, has the opposite sign to r²SCAN+rVV10.", "zero_point_term_to_add_eV": {"r²SCAN+rVV10": -0.03}}], "rate_constants": {"about": "log₁₀ of rates in s⁻¹ over one saddle at one site, by harmonic transition-state theory. Each takes its method's energies, and r²SCAN+rVV10's quantum vibrations of the atoms that the zero-point terms cover, with those under 50 cm⁻¹ raised to that. The spread is that of the methods with dispersion. It isn't the whole error, since tunnelling, other paths, anharmonic motion and the other atoms' entropy are left out. None is given where a barrier is too low for the theory, or from a molecule that the method binds by under 3kT. They haven't been checked against measurements, and aren't rates of growth or etching.", "tables": [{"of": "From the gas over the saddle. It's for a free site and an ideal gas at 1 Torr, and holds while adsorbed molecules mostly desorb again. None is given where they would mostly fill the site.", "rates": [{"celsius": 25, "log10_per_second": {"r²SCAN+rVV10": null, "CCSD(T) on a cluster": null, "HSE06-D3(BJ)": null, "rev-vdW-DF2": -23.9, "RPBE": -32.9, "ωB97M-V on a cluster": null}}, {"celsius": 250, "log10_per_second": {"r²SCAN+rVV10": -13.1, "CCSD(T) on a cluster": -16.3, "HSE06-D3(BJ)": -14.5, "rev-vdW-DF2": -12.9, "RPBE": -18.1, "ωB97M-V on a cluster": -15.0}, "spread_in_decades": 3.4}, {"celsius": 600, "log10_per_second": {"r²SCAN+rVV10": -7.0, "CCSD(T) on a cluster": -8.9, "HSE06-D3(BJ)": -7.9, "rev-vdW-DF2": -7.0, "RPBE": -10.0, "ωB97M-V on a cluster": -8.2}, "spread_in_decades": 1.9}]}, {"of": "From the adsorbed complex over the saddle. The molecule can desorb instead, so this doesn't rank gases by how readily they react.", "rates": [{"celsius": 25, "log10_per_second": {"r²SCAN+rVV10": -24.6, "CCSD(T) on a cluster": -29.9, "HSE06-D3(BJ)": -26.9, "rev-vdW-DF2": -23.4, "RPBE": -27.7, "ωB97M-V on a cluster": -27.8}, "spread_in_decades": 6.5}, {"celsius": 250, "log10_per_second": {"r²SCAN+rVV10": -8.9, "CCSD(T) on a cluster": -11.9, "HSE06-D3(BJ)": -10.1, "rev-vdW-DF2": -8.2, "RPBE": -10.6, "ωB97M-V on a cluster": -10.7}, "spread_in_decades": 3.7}, {"celsius": 600, "log10_per_second": {"r²SCAN+rVV10": -0.5, "CCSD(T) on a cluster": -2.3, "HSE06-D3(BJ)": -1.2, "rev-vdW-DF2": -0.1, "RPBE": -1.5, "ωB97M-V on a cluster": -1.6}, "spread_in_decades": 2.2}]}, {"of": "Backwards from the path's end over the saddle. The molecule can desorb instead, so this doesn't rank gases by how readily they react.", "rates": [{"celsius": 25, "log10_per_second": {"r²SCAN+rVV10": -37.6, "CCSD(T) on a cluster": -42.6, "HSE06-D3(BJ)": -38.1, "rev-vdW-DF2": -35.3, "RPBE": null, "ωB97M-V on a cluster": -39.8}, "spread_in_decades": 7.3}, {"celsius": 250, "log10_per_second": {"r²SCAN+rVV10": -17.2, "CCSD(T) on a cluster": -20.0, "HSE06-D3(BJ)": -17.5, "rev-vdW-DF2": null, "RPBE": null, "ωB97M-V on a cluster": -18.5}}]}]}, "notes": ["A separate search over sites and conformers found no product of this equation alone that lies more than 0.05 eV below this path's."], "states": {"about": "All of these are r²SCAN+rVV10's, unless a key names another method. An atom's number is its place in the cell, and a bonded neighbour is any atom within about 1.3 times the sum of the covalent radii, which at a saddle can be a mere contact. Energies count from the surface before the step, with any arriving gas far away. An imaginary wavenumber is from DFT's curvature along a direction that the optimiser's model gave, so its size is roughly a lower limit. Stiff vibrations are the harmonic ones above 1300 cm⁻¹, of the atoms around the reacting bonds alone. A slab's gap and edges are those of the whole thin slab at its k-points, surface states and underside included, so they aren't the material's own. Where a molecule has no bound empty level, its LUMO is a state of its box. The dipole is the whole cell's, and is positive where its positive end is on top. Bader's charges are from VASP's smooth valence density, in basins that critic2 found, and in tests lay up to 0.23 e from those of our DFT code (about 6% of Si's, and 10% of H's). ", "in_order": [{"state": "the surface before the step", "is": "a minimum", "lengths_Å": {"Si81–C111": 1.83}, "stiff_vibrations_per_cm": [1432, 1442, 3028, 3111, 3119], "bonded_neighbours_Å": {"Si81": "O85 1.63, O78 1.63, O57 1.64, C111 1.83", "C111": "H113 1.09, H112 1.09, H114 1.09, Si81 1.83"}, "bader_charges_e": {"Si81": 3.14, "C111": -0.71}, "gap_eV": {"r²SCAN+rVV10": 6.63, "HSE06-D3(BJ)": 7.57}, "band_edges_from_the_vacuum_eV": {"r²SCAN+rVV10": {"highest_filled": -7.98, "lowest_empty": -1.35}, "HSE06-D3(BJ)": {"highest_filled": -8.83, "lowest_empty": -1.27}}, "dipole_e_Å": 0.15}, {"state": "the arriving gas", "is": "a molecule of H₂O", "lengths_Å": {"O115–H116": 0.96}, "stiff_vibrations_per_cm": [1629, 3778, 3882], "bonded_neighbours_Å": {"O115": "H116 0.96, H117 0.96", "H116": "O115 0.96"}, "bader_charges_e": {"O115": -1.25, "H116": 0.62}, "homo_lumo_gap_eV": {"r²SCAN+rVV10": 7.19, "HSE06-D3(BJ)": 7.95}}, {"state": "the adsorbed complex", "is": "a minimum off the path, the lowest that was found with the gas whole, which may lie at another site", "energy_eV": -0.72, "lengths_Å": {"O115–H116": 0.96, "O115–H110": 1.79, "H117–O100": 1.8}, "stiff_vibrations_per_cm": [1432, 1441, 1651, 3028, 3111, 3119, 3426, 3834], "bonded_neighbours_Å": {"O100": "H104 0.97, Si76 1.65", "H110": "O107 0.97", "O115": "H116 0.96, H117 0.98", "H116": "O115 0.96", "H117": "O115 0.98"}, "bader_charges_e": {"O100": -1.49, "H110": 0.7, "O115": -1.31, "H116": 0.66, "H117": 0.67, "sum over the atoms from the gas": 0.02}, "gap_eV": {"r²SCAN+rVV10": 6.51, "HSE06-D3(BJ)": 7.44}, "dipole_e_Å": 0.44}, {"state": "the path's start", "is": "a minimum", "energy_eV": -0.64, "lengths_Å": {"Si81–O115": 4.82, "C111–H116": 4.56, "O115–H116": 0.96, "Si81–C111": 1.83}}, {"state": "the saddle", "is": "a saddle", "energy_eV": 1.58, "lengths_Å": {"Si81–O115": 1.84, "C111–H116": 1.44, "O115–H116": 1.15, "Si81–C111": 2.16}, "angles_deg": {"H116–O115–Si81": 74, "C111–Si81–O115": 77, "O115–H116–C111": 148, "Si81–C111–H116": 59}, "imaginary_wavenumber_per_cm": 1200, "stiff_vibrations_per_cm": [1439, 1480, 1939, 2978, 3085, 3141, 3267], "bonded_neighbours_Å": {"Si81": "O78 1.63, O85 1.65, O57 1.68, O115 1.84, H116 1.88, C111 2.16", "C111": "H114 1.09, H112 1.09, H113 1.10, Si81 2.16", "O115": "H117 0.99, H116 1.15, Si81 1.84", "H116": "O115 1.15, Si81 1.88"}, "bader_charges_e": {"Si81": 3.19, "C111": -0.61, "O115": -1.44, "H116": 0.54}, "gap_eV": {"r²SCAN+rVV10": 5.83, "HSE06-D3(BJ)": 6.63}, "dipole_e_Å": 0.16}, {"state": "the path's end", "is": "a minimum", "energy_eV": -1.36, "lengths_Å": {"Si81–O115": 1.63, "C111–H116": 1.09, "O115–H116": 2.84, "Si81–C111": 3.85}, "bonded_neighbours_Å": {"Si81": "O85 1.62, O78 1.62, O57 1.62, O115 1.63", "C111": "H112 1.09, H114 1.09, H113 1.09, H116 1.09", "O115": "H117 0.97, Si81 1.63", "H116": "C111 1.09"}, "bader_charges_e": {"Si81": 3.24, "C111": -0.03, "O115": -1.47, "H116": 0.0}, "gap_eV": {"r²SCAN+rVV10": 6.7, "HSE06-D3(BJ)": 7.76}, "dipole_e_Å": -0.07}, {"state": "the surface after the step", "is": "a minimum", "lengths_Å": {"Si81–O115": 1.63}, "stiff_vibrations_per_cm": [3767], "bonded_neighbours_Å": {"Si81": "O85 1.62, O78 1.62, O57 1.62, O115 1.63", "O115": "H117 0.96, Si81 1.63"}, "bader_charges_e": {"Si81": 3.24, "O115": -1.48}, "gap_eV": {"r²SCAN+rVV10": 6.71, "HSE06-D3(BJ)": 7.76}, "band_edges_from_the_vacuum_eV": {"r²SCAN+rVV10": {"highest_filled": -8.31, "lowest_empty": -1.6}, "HSE06-D3(BJ)": {"highest_filled": -9.2, "lowest_empty": -1.44}}, "dipole_e_Å": -0.1}, {"state": "the leaving gas", "is": "a molecule of CH₄", "lengths_Å": {"C111–H116": 1.09}, "bonded_neighbours_Å": {"C111": "H112 1.09, H113 1.09, H116 1.09, H114 1.09", "H116": "C111 1.09"}, "bader_charges_e": {"C111": 0.01, "H116": -0.02}, "homo_lumo_gap_eV": {"r²SCAN+rVV10": 9.67, "HSE06-D3(BJ)": 10.15}}]}, "structures": {"about": "Positions in Å of the reacting groups and the atoms that hold them, with the vacuum along +z. The minima and saddles are r²SCAN+rVV10's. The slab is periodic in its plane, so two bonded atoms may be printed a cell apart.", "the path's start": "O57 5.28 11.19 11.67; O78 3.71 13.13 12.44; Si81 5.08 12.33 12.84; O85 6.32 13.38 12.83; C111 4.96 11.60 14.51; H112 4.80 12.39 15.26; H113 4.13 10.89 14.59; H114 5.89 11.09 14.77; O115 2.53 9.03 15.26; H116 1.94 8.27 15.28; H117 3.35 8.69 14.84", "the saddle": "O57 5.26 11.18 11.69; O78 3.64 13.04 12.45; Si81 4.97 12.25 12.95; O85 6.34 13.16 12.80; C111 4.94 13.06 14.95; H112 4.66 14.04 14.56; H113 4.23 12.89 15.78; H114 5.94 13.13 15.36; O115 4.31 10.85 13.97; H116 4.63 11.67 14.71; H117 4.65 9.92 13.94", "the path's end": "O57 5.23 11.17 11.57; O78 3.67 13.14 12.40; Si81 4.99 12.27 12.74; O85 6.26 13.27 12.84; C111 4.26 14.86 15.50; H112 4.21 15.00 14.42; H113 3.50 15.47 15.98; H114 5.25 15.18 15.85; O115 4.65 11.51 14.14; H116 4.12 13.81 15.74; H117 5.00 10.62 14.26"}, "run_times": ["relaxations with the learned potential PET-MAD and D3(BJ) (114 atoms): 119 s on 8 vCPUs (AMD EPYC).", "search for the step's paths with the learned potential PET-MAD and D3(BJ) (117 atoms): 3,557 s on 16 vCPUs (AMD EPYC).", "starts for a second search with the learned potential PET-MAD and D3(BJ) (117 atoms): 440 s on 8 vCPUs (AMD EPYC).", "searches for saddles and their ends with a learned potential, and not DFT (117 atoms): 48 s on one shared H100.", "single points on a second search's paths with the learned potential PET-MAD and D3(BJ) (117 atoms): 162 s on 4 vCPUs (AMD EPYC).", "search for the lowest product with the learned potential PET-MAD and D3(BJ) (117 atoms): 365 s on 16 vCPUs (Intel Xeon).", "first guesses at the step's saddles with the learned potential PET-MAD and D3(BJ) (117 atoms): 442 s on 16 vCPUs (AMD EPYC).", "relaxations with a learned potential, and not DFT (112 atoms): 29 s on one shared H100.", "checks of the proposed structures with the learned potential PET-MAD and D3(BJ) (117 atoms): 54 s on 8 vCPUs (AMD EPYC).", "single points of a molecule or a capped cluster in HSE06-D3(BJ), ωB97M-V, r²SCAN+rVV10, in a triple-zeta basis, in PySCF, 7 runs (3 to 14 atoms): 12 to 105 s each on 8 vCPUs (AMD EPYC, Intel Xeon).", "CCSD(T) of a molecule or a capped cluster in a triple-zeta basis, with MP2 in a quadruple-zeta one, in PySCF, 7 runs (3 to 14 atoms): 6 to 176 s each on 8 vCPUs (AMD EPYC, Intel Xeon)."]}